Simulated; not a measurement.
{"formula": "Ti2SnO6", "space_group": "P-31m", "property": "band gap", "method": {"name": "HSE06, without phonons or spin–orbit coupling, but for the values that name the coupling", "program": "dft", "known_error": "In our tests on 25 oxides of early transition metals to which it gave 2 to 4 eV, HSE06 missed the measured gap, mostly an edge of absorption, by 0.4 eV on average, and was usually too wide."}, "notes": ["HSE06's band edges were sought on its k-mesh, at points where the ground state's bands lie at or near their edges, and where its own levels pointed to a narrower gap. So a place that symmetry doesn't fix is usually taken from those bands, and is only rough.", "The change that spin–orbit coupling makes to the gap is from HSE06 made self-consistent with it.", "Coordinates of k are in the reciprocal axes of the conventional cell."], "structure": {"cell": {"a": 5.012, "c": 4.449}, "sites": [["Ti", "2c", "1/3", "2/3", 0], ["Sn", "1b", 0, 0, 0.5], ["O", "6k", 0.3435, 0, 0.2356]], "relaxed_in": "r²SCAN", "starting_structure": "a calculated one from the Alexandria database"}, "values": {"band_gap_eV": 3.47, "gap_type": "indirect", "valence_top_at": "Γ", "conduction_bottom_at": "near k = (0.33, 0.33, 0.3)", "least_direct_gap_eV": 3.97, "least_direct_gap_at": "near k = (0.33, 0.3, 0.25)", "band_gap_with_spin_orbit_eV": 3.47, "least_direct_gap_with_spin_orbit_eV": 3.97}, "ground_state": {"method": "r²SCAN", "program": "dft", "energy_above_hull_meV_per_atom": 45, "band_gap_eV": 2.4, "band_gap_with_spin_orbit_eV": 2.4, "magnetic_order": "none"}, "run_times": {"this_property": ["HSE06 single point with band energies, 2 runs (9 atoms): 5 s (4×4×4 k-mesh, bands at 2 k-points) and 10 s (5×5×5 k-mesh, bands at 5 k-points) on 16 vCPUs (AMD EPYC).", "HSE06+SOC single point with band energies (9 atoms, 4×4×4 k-mesh, bands at 2 k-points): 43 s on 16 vCPUs (AMD EPYC).", "Together these used 15 vCPU-minutes."]}}